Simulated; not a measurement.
{"formula": "GaSe0.5S0.5", "space_group": "P6_3/mmc", "property": "random alloy", "of": {"alloy": "GaSe1-xSx", "x": 0.5}, "method": {"name": "r²SCAN+rVV10 on a special quasirandom cell of 96 atoms, at 0 K and without the entropy of mixing; the gap is HSE06's without spin–orbit coupling, self-consistent on one k-point, plus what a dense mesh adds in the end members, and with degenerate band edges averaged", "program": "The DFT code, and icet 4.0 for the arrangement", "known_error": "In our tests on 150 semiconductors to which it gave 1 to 4 eV, HSE06 missed the measured gap by 0.3 eV on average, and was up to about 1 eV too narrow in ionic ones; in 15 alloys, mostly of tetrahedral semiconductors, its bowing was 0.2 eV off on average."}, "notes": ["The distances are means over each shared site's 3 nearest atoms."], "values": {"band_gap_eV": 2.15, "band_gap_with_spin_orbit_eV": 2.14, "gap_type": "indirect", "valence_top_at": "Γ", "conduction_bottom_at": "M", "least_direct_gap_eV": 2.31, "gaps_to_the_conduction_edge_at_other_points_eV": {"K": 2.33}, "bowing_at_this_x_eV": -0.02, "end_members_gaps_in_this_structure_eV": {"GaSe": 1.88, "GaS": 2.33}, "mixing_energy_meV_per_atom": 4.6, "interaction_parameter_eV_per_shared_site": 0.037, "formation_energy_eV_per_atom": -0.721, "density_g_per_cm3": 4.49, "volume_Å3_per_atom": 23.15, "volume_above_vegards_law_percent": 0.4, "mean_nearest_neighbour_distances_Å": {"Ga–Se": 2.45, "Ga–S": 2.34}}, "structure": {"cell": {"a": 3.665, "c": 15.92}, "sites": [["Ga", "4f", "1/3", "2/3", 0.1736], [{"Se": 0.5, "S": 0.5}, "4f", "1/3", "2/3", 0.6035]], "relaxed_in": "r²SCAN+rVV10", "starting_structure": "one between the relaxed GaSe and GaS, both begun in the structure of GaSe, which is a measured one from the Crystallography Open Database"}, "ground_state": {"method": "r²SCAN+rVV10", "program": "dft", "energy_above_hull_meV_per_atom": 5}, "notes_on_the_results": {"notes": ["The bowing is of the gap from Γ to M, which is 1.96 eV in GaSe and 2.33 in GaS.", "The structure is the supercell's average, in GaSe's symmetry, and the atoms lie up to 0.13 Å from its sites. A learned potential took the relaxation's first steps, and DFT finished it.", "The formation energy is relative to α-Ga, orthorhombic S₈ and trigonal Se.", "Another structure of this formula, one from the Materials Project in space group P-3m1, lies 7 meV per atom above the crystal."]}, "run_times": {"this_property": ["r²SCAN+rVV10 single point (8 atoms, 72 k-points, spin-polarised): 16 s on 4 vCPUs (Intel Xeon Platinum 8259CL).", "r²SCAN+rVV10 relaxation, 2 runs (8 atoms): 11 s (72 k-points, 7 steps) and 13 s (300 k-points, 5 steps) on 4 vCPUs.", "r²SCAN+rVV10 single point with band energies, 2 runs (8 atoms, 72 k-points): 7 s (bands at 8 k-points) and 14 s (bands at 56 k-points) on 4 vCPUs (Intel Xeon).", "The learned potential PET-MAD, first guess at the structure, which DFT may not use (8 atoms): 9 s on 4 vCPUs (AMD EPYC).", "r²SCAN+rVV10 single point, 3 runs (8 atoms): from 9 s (98 k-points, spin-polarised) to 15 s (96 k-points) on 4 vCPUs (AMD EPYC), summing to 34 s.", "r²SCAN+rVV10 relaxation (8 atoms, 98 k-points, 7 steps): 11 s on 4 vCPUs (AMD EPYC).", "r²SCAN+rVV10 relaxation, 2 runs: 6 s (8 atoms, 363 k-points, 5 steps) and 4.1 min (96 atoms, 2×2×2 k-mesh, 8 steps) on 16 vCPUs (AMD EPYC).", "r²SCAN+rVV10 single point with band energies, 4 runs (8 atoms): from 4 s (98 k-points, bands at 8 k-points) to 9 s (98 k-points, bands at 53 k-points) on 4 vCPUs (AMD EPYC), summing to 25 s.", "r²SCAN+rVV10 single point with band energies (96 atoms, 1 k-point, bands at 4 k-points): 34 s on 16 vCPUs (AMD EPYC).", "The learned potential PET-MAD, relaxations of the shaken end members, with the choice of their supercell (96 atoms): 52 s on 4 vCPUs (AMD EPYC).", "HSE06 single point with band energies, 4 runs (8 atoms, bands at 3 k-points): from 17 s to 31 s (both of those: 98 k-points) on 16 vCPUs (AMD EPYC), summing to 90 s.", "icet and the learned potential PET-MAD, search for a special quasirandom structure, and its relaxation to start DFT from (96 atoms): 57 s on 4 vCPUs (AMD EPYC).", "r²SCAN+rVV10+SOC single point with band energies, 2 runs (8 atoms, 12 k-points, bands at 3 k-points): 5 to 8 s each on 4 vCPUs (AMD EPYC).", "HSE06 single point with unfolded bands (96 atoms, 1 k-point, bands at 3 k-points): 25 min on 32 vCPUs (AMD EPYC).", "Together these used 15 vCPU-hours.", "Its runs, timed or not, include those on its pure end members."]}}